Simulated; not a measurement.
{"formula": "Cd4P2I3", "space_group": "Pbca", "property": "relaxed structure and ground state", "method": {"name": "r²SCAN0", "program": "dft", "in_general": "The crystal is relaxed with density functional theory in a plane-wave PAW code, using r²SCAN0, a hybrid of r²SCAN with a quarter of exact exchange, with spin. DFT starts from a learned potential's guess (PET-MAD or PET-OMat) where that lies near the starting structure, and from the starting structure too where the guess goes far. A few collinear magnetic orders are tried wherever a moment survives, and the relaxation keeps the starting symmetry unless such an order lowers it. All this is at 0 K, for perfectly ordered crystals, without zero-point energy, spin–orbit coupling, a Hubbard U or long-range dispersion forces. Here r²SCAN relaxes each crystal first and searches its magnetic orders. r²SCAN0 then relaxes it again on a coarser k-mesh, and its energy is corrected to the usual mesh by the change that r²SCAN shows between the two. In HSE06, where we tested it, that leaves an error of about 2 meV per atom in an insulator, and up to 20 in a metal. Where both functionals give a crystal no moments and a gap of over 0.15 eV, and r²SCAN shows that the coarser mesh displaces its structure, that is corrected in the same way.", "caveats": ["r²SCAN0 is meant for wide gaps. In our tests, those that it put under 5 eV were 0.8 eV too wide on average.", "Spin–orbit coupling, which is left out, may narrow this gap. In our tests on 207 iodides, pooled over methods from PBE and r²SCAN to hybrids and G₀W₀, it took 0.2 eV off the gap in the median, and up to 0.5."]}, "values": {"volume_Å3_per_atom": 29.2, "density_g_per_cm3": 5.64, "formation_energy_eV_per_atom": -0.525, "band_gap_eV": 3.3, "least_direct_gap_eV": 3.3, "magnetic_order": "none"}, "structure": {"cell": {"a": 12.678, "b": 12.99, "c": 12.766}, "sites": [["Cd", "8c", 0.0411, 0.2147, 0.0705], ["Cd", "8c", 0.0869, 0.0601, 0.7906], ["Cd", "8c", 0.0936, 0.5164, 0.9294], ["Cd", "8c", 0.2032, 0.5896, 0.5752], ["P", "8c", 0.0526, 0.5467, 0.4518], ["P", "8c", 0.0958, 0.1025, 0.597], ["I", "8c", 0.0629, 0.7436, 0.6751], ["I", "8c", 0.1826, 0.0745, 0.2465], ["I", "8c", 0.2475, 0.6782, 0.9301]], "relaxed_in": "r²SCAN0", "starting_structure": "a measured one from the Crystallography Open Database", "before_relaxation": {"space_group": "Pbca", "cell": {"a": 12.654, "b": 12.89, "c": 12.725}, "sites": [["Cd", "8c", 0.041, 0.2146, 0.0735], ["Cd", "8c", 0.0881, 0.0579, 0.7902], ["Cd", "8c", 0.0947, 0.5178, 0.9304], ["Cd", "8c", 0.2032, 0.5928, 0.5745], ["P", "8c", 0.0531, 0.5476, 0.452], ["P", "8c", 0.0964, 0.102, 0.5982], ["I", "8c", 0.0631, 0.7485, 0.676], ["I", "8c", 0.1828, 0.0748, 0.247], ["I", "8c", 0.2471, 0.6812, 0.9296]]}}, "measured": ["Measured at an unlisted temperature: a = 12.654 Å, b = 12.890 Å and c = 12.725 Å (Rebbah et al., Acta Crystallographica B, 1980; COD 1001135). The relaxed volume is 1.3% larger. In the measured cell, the relaxed fractional coordinates put every atom within 0.07 Å of its measured place."], "notes_on_the_results": {"notes": ["Relaxed Cd₄P₂I₃: space group Pbca, 72 atoms in the primitive cell, 29.20 Å³ per atom, 5.64 g/cm³", "Neighbours: Cd1 has 2 P at 2.50 Å (168° apart) and 4 I at 3.26 to 3.55 Å [1 more I at 3.91 Å]. Cd2 has 2 P at 2.52 and 2.54 Å (157° apart) and 3 I (1 at 3.08, 1 at 3.15 and 1 at 3.45 Å) [1 more I at 3.87 Å]. Cd3 has 2 P at 2.64 and 2.67 Å, 2 I at 2.85 and 2.87 Å and 1 Cd at 3.01 Å [CdP₂I₂ tetrahedron, angles 92 to 115°]. Cd4 has 2 P at 2.54 and 2.57 Å (146° apart), 3 I (1 at 2.96, 1 at 3.07 and 1 at 3.58 Å) and 1 Cd at 3.46 Å [1 more I at 3.99 Å]. P1 has 1 P at 2.18 Å and 3 Cd (1 at 2.50, 1 at 2.52 and 1 at 2.54 Å). P2 has 5 Cd at 2.50 to 2.67 Å. I1 has 4 Cd at 2.96 to 3.55 Å. I2 and I3 have 4 Cd at 2.85 to 3.58 Å.", "Formation energy: −0.525 eV per atom, from hcp Cd (space group P6_3/mmc), black P (space group Cmce; measured enthalpies usually start from red P or else from white P, which lies higher) and solid I₂ (space group Cmce).", "Magnetism: no moments.", "r²SCAN had relaxed the crystal to 29.50 Å³ per atom.", "Band gap (r²SCAN0): 3.30 eV, direct, at Γ. Spin–orbit coupling, which is left out, may narrow this gap. In our tests on 207 iodides, pooled over methods from PBE and r²SCAN to hybrids and G₀W₀, it took 0.2 eV off the gap in the median, and up to 0.5. On this structure r²SCAN's gap is 1.99 eV, and direct. r²SCAN0 is meant for wide gaps. In our tests, those that it put under 5 eV were 0.8 eV too wide on average."]}, "run_times": {"this_calculation": ["The learned potential PET-MAD, first guess at the structure, which DFT may not use (72 atoms): 16 s on 4 vCPUs (AMD EPYC).", "r²SCAN single point, 4 runs (72 atoms): from 45 s to 2.1 min (both of those: 3×3×3 k-mesh) on 16 vCPUs, summing to 5.4 min.", "r²SCAN single point, 2 runs (72 atoms, 1 k-point): 34 to 75 s each on 4 vCPUs (Intel Xeon).", "r²SCAN relaxation, 3 runs (72 atoms): from 44 s (1 k-point, 7 steps) to 4.4 min (3×3×3 k-mesh, 5 steps) on 16 vCPUs, summing to 6.4 min.", "r²SCAN0 relaxation (72 atoms, 1 k-point, 7 steps): 88 s on 32 vCPUs (AMD EPYC).", "r²SCAN0 single point, 2 runs (72 atoms): 51 s (1 k-point) and 81 s (2 k-points) on 32 vCPUs.", "r²SCAN single point with band energies, 2 runs (72 atoms, 4 k-points): 2.0 min (bands at 4 k-points) and 6.6 min (bands at 39 k-points) on 16 vCPUs.", "Together these used 7.5 vCPU-hours."]}}